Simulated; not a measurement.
{"film": "amorphous In–Ga–Zn oxide (In:Ga:Zn = 2:1:1)", "defect": "one added H", "series": "Added H atoms in amorphous In–Ga–Zn oxide (In:Ga:Zn = 2:1:1), from site to site", "method": "Plane-wave PAW DFT in our DFT code, at the one k-point (¼, ¼, ¼) and at the film's own fixed lattice. r²SCAN found the structures, with the middle of a smooth cutoff at 330 eV in the searches and then at 540 eV. HSE06, DD-PBE0 and HISS are single points at those structures, at 510 eV. DD-PBE0 has 1/ε∞ = 0.267 of exact exchange, by the film's calculated ε∞, and HISS is a double range-separated hybrid. An even number of electrons was relaxed without spin, and then tested for a lower magnetic state in r²SCAN, but in the hybrids only at saddles with a narrow gap. \"HSE06, relaxed\" is no single point, but has each structure converged again in HSE06. At each charge DFT relaxed starting structures about the site, and for a full shell that stayed there a learned potential proposed more. The lowest form at the site was taken, which needn't be the lowest in the cell. Where hops were searched, it then settled, step by step, into any lower minimum that it reaches with its electrons kept, either over less than 0.2 eV or, if that minimum is no hop away, by a way no higher than its lowest hop. Values are for the settled form unless they say otherwise. H was searched throughout one sphere, of radius 3.5 Å about an O, so its forms lie at different places. At +1 it's a hydroxyl. At −1 it was searched as H⁻ on metal, and separately as a hydroxyl beside two electrons that metals trap within 4.2 Å of the H, and a level takes the lower of those in each method unless it says otherwise. That second search mostly began by drawing two metals together as the O between them made way. It had no learned potential, hops or settling, so how fast its form arises is unknown, and charge 0 wasn't started from it. A formation energy has the Fermi level at the conduction edge, counts O from ½O₂ and H from ½H₂ at rest, and has Kumagai and Oba's correction for a charge's images. A level (q/q′) is the Fermi level at which those charges tie. Levels are counted from the same method's conduction edge in the perfect cell, with its atoms at rest, so a negative one is in the gap and a positive one in the band. That edge is at Γ, from a 2×2×2 mesh. Electrons that spread over more than a quarter of the atoms are the band's, and give no value. Atoms' shares and charges, lengths and harmonic wavenumbers are r²SCAN's. A free energy adds the ideal gas and three modes for each atom that comes or goes, and no other change in the film's vibrations or edges. To see whether the glass itself had relaxed, each full shell's form was undone, with any missing O put back in the best of up to 25 holes. A form one hop away wasn't, and may include such a gain. It's the end of one of the lowest few hops, and others may end lower. In, Ga and Zn count as bonded to O within 2.65, 2.35 and 2.5 Å, and to H within 2.45, 2.2 and 2.25. A bond to O is broken or made if it passes that by 0.15 Å on both sides. Coordinates are in Å from the O, the vacant site, the H or the middle of two H.", "film's_making": "The film is modelled by 8 cubic, periodic and stoichiometric cells of 171 atoms, with no surface and no hydrogen of their own. A learned potential cooled each from a melt, at 10 K/ps from 1,900 to 700 K, at no pressure. r²SCAN relaxed the cells to zero pressure, though a cube keeps a shear stress of about 1 GPa, and aged them: it put a vacancy (neutral, and +2) or a proton at each O, or a hydride beside each metal atom, relaxed, undid that and relaxed again, and kept any form that was over 0.04 eV lower with no O–O or metal–metal bond. A wider search can still find lower ones. A sputtered or ALD film isn't made so, and its structure may differ.", "known_errors": "At 34 sites r²SCAN's search was repeated with twice the effort and another seed. Of their 60 forms, 49 kept their energy within 0.05 eV. Seven came out lower, by up to 0.4 eV (about 30% of r²SCAN's gap), and four higher, by up to 0.75. Forms in five compositions were relaxed again in cells eight times as large, in r²SCAN at the lower cutoff and with no new search. Some bare vacancies then gave their electrons to the band, and fell by 0.4 to 1.5 eV (30% of r²SCAN's gap or more), so the small cell can hold forms that a film wouldn't. They were all three neutral ones whose filled level lay within 0.3 eV of the conduction edge, three of 13 from there to 0.7, and seven of nine at +1 within 0.6, but none of 13 deeper forms. With electrons kept at the defect, 39 levels moved by 0.05 eV (root mean square; 4% of that gap), and 81 formation energies by 0.06, but 20 others, in which more than five atoms move over 0.5 Å, by 0.18 (15%). At the same structures, 16 r²SCAN levels differed in VASP by 0.04 eV, and 40 formation energies by 0.07 (root mean squares; 3 and 5% of the gap). From each method's conduction edge, 29 levels lay on average 0.57 eV higher in r²SCAN than in the RPA with G₀W₀'s edge, and 0.40 higher in HSE06 (19 and 14% of G₀W₀'s gap). DD-PBE0's and HISS's differed from the RPA's by 2 and 5% of it (root mean squares), though their gaps are 17% wider. Those tests were made before the hydroxyl was searched at −1. With about twice the starts its energy stayed within 0.05 eV at 17 of 24 sites, fell at six, by up to 0.3 eV (about 25% of r²SCAN's gap), and rose at one, by 0.4. A site then also starts from the whole cell's other minima, which lowered about one in eight, by a median of 0.3 eV and up to 1.2. Others may be missed by as much. In cells eight times as large, 20 forms with two electrons trapped beside one H were relaxed again too. Five of the nine whose filled level lay over r²SCAN's conduction edge or within 0.3 eV of it gave them to the band, but none of 11 deeper ones. With their electrons kept, their levels moved by 0.05 eV (root mean square; 3% of r²SCAN's gap). With the hydroxyl, 13 r²SCAN levels differed in VASP by 0.02 eV (2% of the gap), and 11 lay on average 0.57 eV over the RPA's, HSE06's 0.36 over, DD-PBE0's 0.04 under and HISS's 0.06 over (19, 12, 1 and 2% of G₀W₀'s gap). The correction for images puts its whole charge at the H, which by a model of two point charges lowers its level by about 0.02 eV.", "lab_check": "We found no measured thermodynamic level or formation energy of this defect in an amorphous film, so those and their trends with composition are unchecked. r²SCAN and HSE06 make H a shallow donor in crystalline ZnO, In₂O₃ and β-Ga₂O₃, as H or muonium is observed to be, while DD-PBE0 and HISS put its (+1/−1) level 0.3 eV under β-Ga₂O₃'s conduction edge. In dense amorphous InGaZnO₄ each method makes the lowest H⁺ stabler than the lowest H⁻ up to the conduction edge, in all eight cells, and in HSE06 no neutral atom was stable at any of 58 sites, as measured carriers and muons imply. A hydroxyl beside two trapped electrons, which was searched after that check, is stabler than the cell's lowest H⁺ at the edge in one of them in DD-PBE0 and HISS, and in none in r²SCAN or HSE06. With no bar set, H⁻'s filled level there (at the 50 or so sites where it stood out from the valence band) was on average 27% shallower in HSE06 than a measured state that grows with H but may be OH's, and 3 to 6% deeper in HISS and DD-PBE0. Five of hydrogen's harmonic wavenumbers in crystalline ZnO and In₂O₃ were 5.3% from measured ones in r²SCAN (root mean square, with the stretches' anharmonicity taken out), which just misses our bar of 5%. HSE06's gap of amorphous InGaZnO₄ is 21% under measured ones, and DD-PBE0's and HISS's are 8 to 9% over.", "cell": {"atoms": "In36 Ga18 Zn18 O99", "side_Å": 13.0, "film's_density_g/cm³": 6.1}, "site": "cell 4, site 159, an O that was chosen at random, apart from its cell's others", "cell's_gap_eV": {"r²SCAN": 1.24, "HSE06": 2.34, "DD-PBE0": 3.2, "HISS": 3.27, "HSE06, relaxed": 2.38}, "calculated_static_permittivity_in_the_correction": 13.8, "charges": [{"charge": "+1", "starting_structures": "52, of which 11 went to another place or bonding", "hydrogen_is": "a hydroxyl", "hydrogen": [{"nearest_O_Å": 0.985, "next_O_Å": 1.73, "between_those_O_Å": 2.71, "nearest_O's_metals": "Zn at 1.98 Å (5 O), In at 2.06 Å (5 O)", "Bader_charge_e": 0.6}], "from_the_chosen_site_Å": 2.96, "film's_change": {"furthest_move": "O by 0.76 Å", "move_over_0.5_Å": "1 O and 1 In", "bonds_broken": "2 In–O"}, "atoms_within_3.5_Å_xyz": "H 0.00 0.00 0.00; O -0.02 0.40 0.90; O 0.13 -0.69 -1.58; Zn 0.79 -0.88 2.19; In -1.90 1.18 1.22; In 2.03 -1.30 -0.99; Ga 0.26 0.96 -2.48; O -2.71 -0.64 0.02; O 1.07 2.20 -1.38; O 2.51 -0.85 0.99; O 0.11 -2.55 1.43; In -1.69 -2.52 0.49; In -2.17 -0.91 -2.23; O -1.63 1.07 -2.77; Zn 3.06 0.90 1.41", "H's_wavenumbers_cm⁻¹": [3277, 1182, 837], "formation_energy_eV": {"r²SCAN": -1.14, "HSE06": -1.03, "DD-PBE0": -0.68, "HISS": -0.76, "HSE06, relaxed": -0.98}, "of_which_the_images'_correction_in_r²SCAN_eV": 0.08, "to_add_for_a_free_energy_eV": {"for its H, against 0.05 bar of H₂": {"100 °C": 0.45}}}, {"charge": "0", "searched_without": "any start from the hydroxyl beside trapped electrons, which with one electron may be a form too, and the lowest", "starting_structures": "2, of which 2 gave electrons to the conduction band", "no_form": "r²SCAN found none here, and the hybrids weren't tried."}, {"charge": "−1", "searched_as": "H⁻ on metal", "starting_structures": "45, of which 11 went to another place or bonding and 12 gave electrons to the conduction band", "hydrogen_is": "H on metal", "hydrogen": [{"nearest_O_Å": 2.535, "its_metals": "Zn at 1.64 Å (3 O), In at 1.98 Å (6 O), In at 2.44 Å (6 O)", "Bader_charge_e": -0.45}], "from_the_chosen_site_Å": 2.54, "film's_change": {"furthest_move": "O by 1.70 Å", "move_over_0.5_Å": "3 O and 2 Zn", "bonds_broken": "4 Zn–O", "bonds_made": "1 In–O and 1 Zn–O"}, "atoms_within_3.5_Å_xyz": "H 0.00 0.00 0.00; Zn -0.10 0.02 -1.64; In 0.68 -1.40 1.23; In -1.61 0.96 1.56; O -1.95 -1.17 1.12; O 2.52 -0.65 0.17; O -0.64 2.56 0.48; O -0.04 0.00 2.72; O -1.83 -0.88 -1.97; Zn -1.76 -2.17 -0.55; O 0.64 1.79 -2.20; O 0.16 -2.92 -0.18; O 1.14 -1.24 -2.59; O 2.43 2.36 0.29", "H's_wavenumbers_cm⁻¹": [1560, 890, 713], "highest_filled_Kohn–Sham_level_with_over_8%_on_H,_where_near_or_over_the_valence_edge_eV": {"r²SCAN": -1.08, "HSE06": -1.88, "DD-PBE0": -2.72, "HISS": -2.7, "HSE06, relaxed": -1.94}, "formation_energy_eV": {"r²SCAN": 1.7, "HSE06": 1.64, "DD-PBE0": 1.28, "HISS": 1.32, "HSE06, relaxed": 1.59}, "of_which_the_images'_correction_in_r²SCAN_eV": 0.1, "a_lower_form_one_hop_away": {"hop": "H moves among the metals", "barrier_in_r²SCAN_eV": 0.87, "formation_energy_eV": {"r²SCAN": 1.27, "HSE06": 1.09, "DD-PBE0": 0.71, "HISS": 0.68, "HSE06, relaxed": 1.06}}, "to_add_for_a_free_energy_eV": {"for its H, against 0.05 bar of H₂": {"100 °C": 0.31}}}, {"charge": "−1", "searched_as": "a hydroxyl beside two trapped electrons", "starting_structures": "96, of which 58 gave electrons to the conduction band, 22 went to another place or bonding and 5 trapped their charge elsewhere in the film", "hydrogen_is": "a hydroxyl", "hydrogen": [{"nearest_O_Å": 0.993, "next_O_Å": 1.76, "between_those_O_Å": 2.74, "nearest_O's_metals": "In at 2.24 Å (6 O), In at 2.39 Å (5 O), In at 2.44 Å (6 O)", "Bader_charge_e": 0.6}], "trapped_electrons": {"of_the_highest_filled_level": "In with 3 O has 26% (and gains 0.80 e), Zn with 3 O has 16% (and gains 0.31 e)", "closest_of_those_metals": "In–Zn at 2.71 Å, against 3.46 in the perfect film"}, "from_the_chosen_site_Å": 1.06, "film's_change": {"furthest_move": "O by 3.29 Å", "move_over_0.5_Å": "11 O, 5 In and 3 Zn", "bonds_broken": "7 In–O, 1 Ga–O and 4 Zn–O", "bonds_made": "8 In–O, 1 Ga–O and 3 Zn–O"}, "atoms_within_3.5_Å_xyz": "H 0.00 0.00 0.00; O 0.01 -0.98 -0.19; O 0.33 1.73 0.14; In 2.02 0.89 1.18; In -1.63 -1.87 1.04; Zn 0.36 2.12 -1.80; Zn -2.25 -0.29 -1.71; In 0.98 -1.35 -2.39; O 2.79 -1.02 0.76; O -1.48 1.36 -2.34; In 1.50 -2.69 0.58; O 1.03 0.23 2.98; O -2.14 -0.35 2.41; Ga -1.06 2.99 0.72; O -3.19 -0.94 -0.14; O -1.12 -1.68 -2.66; O 1.46 0.76 -2.95; O -2.71 2.11 0.28", "H's_wavenumbers_cm⁻¹": [3150, 1060, 951], "trapped_electrons'_Kohn–Sham_level_eV": {"r²SCAN": -0.36, "HSE06": -0.93, "DD-PBE0": -1.7, "HISS": -1.45}, "formation_energy_eV": {"r²SCAN": 0.57, "HSE06": 0.39, "DD-PBE0": 0.02, "HISS": 0.09}, "of_which_the_images'_correction_in_r²SCAN_eV": 0.05, "relaxed_at_+1,_in_r²SCAN_at_the_lower_cutoff": {"over_the_form_given_at_+1_eV": 0.89, "film's_furthest_atom_from_its_first_place_Å": 3.21}}], "level_(+1/−1)_from_the_conduction_edge_eV": {"r²SCAN": 0.86, "HSE06": 0.71, "DD-PBE0": 0.35, "HISS": 0.43}, "that_level_with_each_form_at_−1_eV": {"searched as H⁻ on metal": {"r²SCAN": 1.42, "HSE06": 1.34, "DD-PBE0": 0.98, "HISS": 1.04, "HSE06, relaxed": 1.28}, "searched as a hydroxyl beside two trapped electrons": {"r²SCAN": 0.86, "HSE06": 0.71, "DD-PBE0": 0.35, "HISS": 0.43}}, "that_level_with_the_lower_forms_one_hop_away_eV": {"r²SCAN": 0.86, "HSE06": 0.71, "DD-PBE0": 0.35, "HISS": 0.43}, "stable_charge_at_the_conduction_edge,_before_any_hop": {"r²SCAN": "+1", "HSE06": "+1", "DD-PBE0": "+1", "HISS": "+1"}, "those_methods_agree_on_it": true, "notes": ["In the first form at −1, the film doesn't go back once the defect is undone, but in r²SCAN stays 0.89 eV over where it began.", "In the second form at −1, relaxing in HSE06 led to another structure, with a move of 0.6 Å, so that has no value.", "In the second form at −1, the film doesn't go back once the defect is undone, but in r²SCAN stays 0.54 eV over where it began."], "note_on_the_runs": "A run of rough relaxations has up to four, with the time of all and the steps of the longest.", "run_times": ["rough r²SCAN relaxations of a search, in our DFT code, 32 runs (171 to 172 atoms): 51 to 745 s each on 8 vCPUs (AMD EPYC, Intel Xeon).", "relaxations with a learned potential, and not DFT, 2 runs (172 atoms): 7 to 9 s each on one shared H100.", "r²SCAN relaxation and single point, in our DFT code, 5 runs (171 to 172 atoms): 241 to 398 s each on 8 vCPUs (AMD EPYC, Intel Xeon).", "single points in HSE06, DD-PBE0, HISS, with the search for lower states, in our DFT code, 3 runs (171 to 172 atoms): 39 to 51 s each on one H200.", "HSE06 relaxation and single point, in our DFT code, 3 runs (171 to 172 atoms): 22 to 30 s each on one H200.", "r²SCAN force constants by finite differences, in our DFT code, 3 runs (172 atoms): 234 to 1,216 s each on 8 vCPUs (AMD EPYC, Intel Xeon).", "the molecule H₂ in each method, in our DFT code (2 atoms): 179 s on 8 vCPUs (AMD EPYC).", "rough r²SCAN relaxations of a search, in our DFT code, 26 runs (171 to 172 atoms): 165 to 2,549 s each on 4 vCPUs (AMD EPYC, Intel Xeon).", "single points in HSE06, DD-PBE0, HISS, with the search for lower states, in our DFT code (172 atoms): 50 s on one H100.", "HSE06 relaxation and single point, in our DFT code (172 atoms): 27 s on one H100.", "r²SCAN relaxation and single point, in our DFT code (171 atoms): 14 s on one H200.", "single points in r²SCAN, HSE06, DD-PBE0, HISS, with the search for lower states, in our DFT code (171 atoms): 123 s on one H200.", "single points in HSE06, with the search for lower states, in our DFT code (171 atoms): 37 s on one H200."]}